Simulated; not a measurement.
{"series": "Capture at the levels of H_i–O_i in crystalline InGaZnO₄, with Ga and Zn ordered in rows", "what_changes": "the charge", "about": "These values are gathered from the members' own records, and the series may have further members that aren't given here. A pair of members is compared in the methods that have both. The methods disagree on it if two put it in opposite orders, each by more than any stated margin, and it's otherwise too close to tell if one is within that margin. Signs are counted likewise. A percentage is null where the mean size is within the margin. Agreement between methods doesn't show that they're right.", "quantities": [{"quantity": "the level above the valence band, in eV", "methods_and_checks": ["DFT, in supercells of 120 to 224 sites, with the screened hybrid HSE06, r²SCAN with 1/ε∞ of exact exchange (DD-r²SCAN), the middle-range hybrid HISS and plain r²SCAN. Each has its own band edges and its own curves, along the line between the two charges' minima. A small v is a vacancy. HSE06's levels passed their lab check, missing 55 measured ones, mostly in Si, Ge and GaN, by 0.13 eV on average (10% of the gap), while HISS's and r²SCAN's failed it. HSE06's differences within a host missed by 0.14 eV, nearly their own mean size, its only three in oxides were about 0.4 eV too shallow, and no gate oxide or silicon nitride was checked."], "members": [{"member": "(+2/+1)", "note": "Its own record has further notes. It's outside the gap in r²SCAN.", "HSE06": 0.51, "DD-r²SCAN": 1.05, "HISS": 0.99}, {"member": "(0/-1)", "note": "0 is never the stable charge. Its own record has further notes.", "HSE06": 1.36, "DD-r²SCAN": 1.98, "HISS": 1.87, "r²SCAN": 0.61}]}, {"quantity": "the mean of the two charges' relaxation energies, in eV", "methods_and_checks": ["DFT, in supercells of 120 to 224 sites, with the screened hybrid HSE06, r²SCAN with 1/ε∞ of exact exchange (DD-r²SCAN), the middle-range hybrid HISS and plain r²SCAN. Each has its own band edges and its own curves, along the line between the two charges' minima. A small v is a vacancy. These missed their lab check: 20 in HSE06, mostly in GaN, were too large by 0.17 eV on average (53% of their mean), as an offset and not a factor, though changes within a host were good to 28%."], "members": [{"member": "(+2/+1)", "note": "Its own record has further notes. HSE06's, DD-r²SCAN's and r²SCAN's rest on an extended curve.", "HSE06": 1.4, "DD-r²SCAN": 1.51, "HISS": 1.63}, {"member": "(0/-1)", "note": "0 is never the stable charge. Its own record has further notes.", "HSE06": 1.32, "DD-r²SCAN": 1.48, "HISS": 1.61, "r²SCAN": 0.85}]}, {"quantity": "the classical barrier to capturing an electron, in eV, where the level is in the gap and the curves give one under 2.5", "methods_and_checks": ["DFT, in supercells of 120 to 224 sites, with the screened hybrid HSE06, r²SCAN with 1/ε∞ of exact exchange (DD-r²SCAN), the middle-range hybrid HISS and plain r²SCAN. Each has its own band edges and its own curves, along the line between the two charges' minima. A small v is a vacancy. These missed their lab check: half of 16 in HSE06 were 0.12 to 2.3 eV where the measured activation energy is under 0.09, so a high one doesn't show that the real capture is slow."], "members": [{"member": "(+2/+1)", "note": "Its own record has further notes."}, {"member": "(0/-1)", "note": "0 is never the stable charge. Its own record has further notes.", "HSE06": 0.0, "DD-r²SCAN": 0.03, "HISS": 0.03, "r²SCAN": 0.0}]}, {"quantity": "the classical barrier to capturing a hole, in eV, where the level is in the gap and the curves give one under 2.5", "methods_and_checks": ["DFT, in supercells of 120 to 224 sites, with the screened hybrid HSE06, r²SCAN with 1/ε∞ of exact exchange (DD-r²SCAN), the middle-range hybrid HISS and plain r²SCAN. Each has its own band edges and its own curves, along the line between the two charges' minima. A small v is a vacancy. These missed their lab check: half of 16 in HSE06 were 0.12 to 2.3 eV where the measured activation energy is under 0.09, so a high one doesn't show that the real capture is slow."], "members": [{"member": "(+2/+1)", "note": "Its own record has further notes. DD-r²SCAN's rests on an extended curve.", "DD-r²SCAN": 0.05}, {"member": "(0/-1)", "note": "0 is never the stable charge. Its own record has further notes. DD-r²SCAN's and HISS's rest on an extended curve. In HSE06 the carrier moves to other atoms on the way to the valence band, and the curves follow it.", "HISS": 0.07, "r²SCAN": 0.01}]}]}